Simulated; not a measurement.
{"series": "an adatom's exchange into the top layer, as the strain changes (dopant: S; crystal: Si; face: (001)-2×1; cover: none)", "what_changes": "the strain", "about": "These values are gathered from the members' own records, and the series may have further members that aren't given here. A pair of members is compared in the methods that have both. The methods disagree on it if two put it in opposite orders, each by more than any stated margin, and it's otherwise too close to tell if one is within that margin. Signs are counted likewise. A percentage is null where the mean size is within the margin. Agreement between methods doesn't show that they're right.", "quantities": [{"quantity": "the barrier from the lowest earlier minimum on the surface to the saddle, in eV", "methods_and_checks": ["Plane-wave PAW DFT on slabs in the DFT code, with no zero-point terms. A learned potential proposed the structures, r²SCAN+rVV10 converged them, and any other method is a single point on those. This sort of step hasn't been checked against measurements. Where 17 of our saddles' energies from the gas were set against experiments, mostly for small molecules on silicon and metals, r²SCAN+rVV10 was off by 0.38 eV on average (70% of their mean size), and too low in 16. On the same structures the error was 0.30 eV (55%) in rev-vdW-DF2, 0.28 eV (51%) in RPBE. RPBE has no dispersion term, so can put a state that dispersion binds, as it does a large adsorbed molecule, far too high. The methods' agreement is therefore also counted without it."], "members": [{"member": "strained by −3.0% in its plane", "note": "Its own record lists a doubt. ", "r²SCAN+rVV10": 1.58, "HSE06-D3(BJ)": 1.54, "rev-vdW-DF2": 1.41, "RPBE": 1.51}, {"member": "strained by −1.5% in its plane", "note": "Its own record lists a doubt. In one of its states a bare dimer is flat, and the methods disagree on what that costs. ", "r²SCAN+rVV10": 1.59, "HSE06-D3(BJ)": 1.65, "rev-vdW-DF2": 1.66, "RPBE": 1.71}, {"member": "none", "note": "Its own record lists a doubt. In one of its states a bare dimer is flat, and the methods disagree on what that costs. ", "r²SCAN+rVV10": 2.01, "HSE06-D3(BJ)": 2.05, "rev-vdW-DF2": 1.69, "RPBE": 1.85}, {"member": "strained by +1.5% in its plane", "note": "Its own record lists a doubt. In one of its states a bare dimer is flat, and the methods disagree on what that costs. ", "r²SCAN+rVV10": 1.88, "HSE06-D3(BJ)": 1.95, "rev-vdW-DF2": 1.57, "RPBE": 1.75}, {"member": "strained by +3.0% in its plane", "note": "Its value was withheld."}], "agreement": {"margin": 0.03, "all methods but RPBE": {"on_each_member's_sign": {"agree": 4, "disagree": 0}, "on_each_pair's_order": {"agree": 3, "disagree": 1, "too_close_to_tell": 2}}, "all methods": {"on_each_member's_sign": {"agree": 4, "disagree": 0}, "on_each_pair's_order": {"agree": 3, "disagree": 1, "too_close_to_tell": 2}}, "HSE06-D3(BJ) against r²SCAN+rVV10": {"on_each_member's_sign": {"agree": 4, "disagree": 0}, "on_each_pair's_order": {"agree": 5, "disagree": 0, "too_close_to_tell": 1}, "mean_difference": 0.0325, "mean_absolute_difference_as_percent_of_the_mean_size": 3.0, "mean_absolute_difference_in_changes_between_members_as_percent_of_their_mean_size": 22.2}, "rev-vdW-DF2 against r²SCAN+rVV10": {"on_each_member's_sign": {"agree": 4, "disagree": 0}, "on_each_pair's_order": {"agree": 3, "disagree": 1, "too_close_to_tell": 2}, "mean_difference": -0.182, "mean_absolute_difference_as_percent_of_the_mean_size": 12.3, "mean_absolute_difference_in_changes_between_members_as_percent_of_their_mean_size": 82.9}, "RPBE against r²SCAN+rVV10": {"on_each_member's_sign": {"agree": 4, "disagree": 0}, "on_each_pair's_order": {"agree": 5, "disagree": 0, "too_close_to_tell": 1}, "mean_difference": -0.06, "mean_absolute_difference_as_percent_of_the_mean_size": 6.8, "mean_absolute_difference_in_changes_between_members_as_percent_of_their_mean_size": 57.0}}}, {"quantity": "the largest rise on the whole way from the reactants to the products, any desorption included, in eV", "methods_and_checks": ["Plane-wave PAW DFT on slabs in the DFT code, with no zero-point terms. A learned potential proposed the structures, r²SCAN+rVV10 converged them, and any other method is a single point on those. This sort of step hasn't been checked against measurements. Where 17 of our saddles' energies from the gas were set against experiments, mostly for small molecules on silicon and metals, r²SCAN+rVV10 was off by 0.38 eV on average (70% of their mean size), and too low in 16. On the same structures the error was 0.30 eV (55%) in rev-vdW-DF2, 0.28 eV (51%) in RPBE. RPBE has no dispersion term, so can put a state that dispersion binds, as it does a large adsorbed molecule, far too high. The methods' agreement is therefore also counted without it."], "members": [{"member": "strained by −3.0% in its plane", "note": "Its own record lists a doubt. ", "r²SCAN+rVV10": 1.58, "HSE06-D3(BJ)": 1.54, "rev-vdW-DF2": 1.41, "RPBE": 1.51}, {"member": "strained by −1.5% in its plane", "note": "Its own record lists a doubt. In one of its states a bare dimer is flat, and the methods disagree on what that costs. ", "r²SCAN+rVV10": 1.59, "HSE06-D3(BJ)": 1.65, "rev-vdW-DF2": 1.66, "RPBE": 1.71}, {"member": "none", "note": "Its own record lists a doubt. In one of its states a bare dimer is flat, and the methods disagree on what that costs. ", "r²SCAN+rVV10": 2.01, "HSE06-D3(BJ)": 2.05, "rev-vdW-DF2": 1.69, "RPBE": 1.85}, {"member": "strained by +1.5% in its plane", "note": "Its own record lists a doubt. In one of its states a bare dimer is flat, and the methods disagree on what that costs. ", "r²SCAN+rVV10": 1.88, "HSE06-D3(BJ)": 1.95, "rev-vdW-DF2": 1.57, "RPBE": 1.75}, {"member": "strained by +3.0% in its plane", "note": "Its value was withheld."}], "agreement": {"margin": 0.03, "all methods but RPBE": {"on_each_member's_sign": {"agree": 4, "disagree": 0}, "on_each_pair's_order": {"agree": 3, "disagree": 1, "too_close_to_tell": 2}}, "all methods": {"on_each_member's_sign": {"agree": 4, "disagree": 0}, "on_each_pair's_order": {"agree": 3, "disagree": 1, "too_close_to_tell": 2}}, "HSE06-D3(BJ) against r²SCAN+rVV10": {"on_each_member's_sign": {"agree": 4, "disagree": 0}, "on_each_pair's_order": {"agree": 5, "disagree": 0, "too_close_to_tell": 1}, "mean_difference": 0.0325, "mean_absolute_difference_as_percent_of_the_mean_size": 3.0, "mean_absolute_difference_in_changes_between_members_as_percent_of_their_mean_size": 22.2}, "rev-vdW-DF2 against r²SCAN+rVV10": {"on_each_member's_sign": {"agree": 4, "disagree": 0}, "on_each_pair's_order": {"agree": 3, "disagree": 1, "too_close_to_tell": 2}, "mean_difference": -0.182, "mean_absolute_difference_as_percent_of_the_mean_size": 12.3, "mean_absolute_difference_in_changes_between_members_as_percent_of_their_mean_size": 82.9}, "RPBE against r²SCAN+rVV10": {"on_each_member's_sign": {"agree": 4, "disagree": 0}, "on_each_pair's_order": {"agree": 5, "disagree": 0, "too_close_to_tell": 1}, "mean_difference": -0.06, "mean_absolute_difference_as_percent_of_the_mean_size": 6.8, "mean_absolute_difference_in_changes_between_members_as_percent_of_their_mean_size": 57.0}}}, {"quantity": "the reaction energy, in eV", "methods_and_checks": ["Plane-wave PAW DFT on slabs in the DFT code, with no zero-point terms. A learned potential proposed the structures, r²SCAN+rVV10 converged them, and any other method is a single point on those. This sort of step hasn't been checked against measurements. Where 17 of our saddles' energies from the gas were set against experiments, mostly for small molecules on silicon and metals, r²SCAN+rVV10 was off by 0.38 eV on average (70% of their mean size), and too low in 16. On the same structures the error was 0.30 eV (55%) in rev-vdW-DF2, 0.28 eV (51%) in RPBE. RPBE has no dispersion term, so can put a state that dispersion binds, as it does a large adsorbed molecule, far too high. The methods' agreement is therefore also counted without it."], "members": [{"member": "strained by −3.0% in its plane", "note": "Its own record lists a doubt. ", "r²SCAN+rVV10": 0.21, "HSE06-D3(BJ)": 0.23, "rev-vdW-DF2": 0.09, "RPBE": 0.22}, {"member": "strained by −1.5% in its plane", "note": "Its own record lists a doubt. In one of its states a bare dimer is flat, and the methods disagree on what that costs. ", "r²SCAN+rVV10": 0.6, "HSE06-D3(BJ)": 0.62, "rev-vdW-DF2": 0.4, "RPBE": 0.58}, {"member": "none", "note": "Its own record lists a doubt. In one of its states a bare dimer is flat, and the methods disagree on what that costs. ", "r²SCAN+rVV10": 0.56, "HSE06-D3(BJ)": 0.63, "rev-vdW-DF2": 0.42, "RPBE": 0.54}, {"member": "strained by +1.5% in its plane", "note": "Its own record lists a doubt. In one of its states a bare dimer is flat, and the methods disagree on what that costs. ", "r²SCAN+rVV10": 0.9, "HSE06-D3(BJ)": 1.04, "rev-vdW-DF2": 0.77, "RPBE": 0.99}, {"member": "strained by +3.0% in its plane", "note": "Its own record lists a doubt. In one of its states a bare dimer is flat, and the methods disagree on what that costs. ", "r²SCAN+rVV10": 0.85, "HSE06-D3(BJ)": 0.96, "rev-vdW-DF2": 0.73, "RPBE": 0.88}], "agreement": {"margin": 0.03, "all methods but RPBE": {"on_each_member's_sign": {"agree": 5, "disagree": 0}, "on_each_pair's_order": {"agree": 9, "disagree": 0, "too_close_to_tell": 1}}, "all methods": {"on_each_member's_sign": {"agree": 5, "disagree": 0}, "on_each_pair's_order": {"agree": 9, "disagree": 0, "too_close_to_tell": 1}}, "HSE06-D3(BJ) against r²SCAN+rVV10": {"on_each_member's_sign": {"agree": 5, "disagree": 0}, "on_each_pair's_order": {"agree": 9, "disagree": 0, "too_close_to_tell": 1}, "mean_difference": 0.072, "mean_absolute_difference_as_percent_of_the_mean_size": 11.5, "mean_absolute_difference_in_changes_between_members_as_percent_of_their_mean_size": 19.8}, "rev-vdW-DF2 against r²SCAN+rVV10": {"on_each_member's_sign": {"agree": 5, "disagree": 0}, "on_each_pair's_order": {"agree": 9, "disagree": 0, "too_close_to_tell": 1}, "mean_difference": -0.142, "mean_absolute_difference_as_percent_of_the_mean_size": 22.8, "mean_absolute_difference_in_changes_between_members_as_percent_of_their_mean_size": 10.8}, "RPBE against r²SCAN+rVV10": {"on_each_member's_sign": {"agree": 5, "disagree": 0}, "on_each_pair's_order": {"agree": 10, "disagree": 0}, "mean_difference": 0.018, "mean_absolute_difference_as_percent_of_the_mean_size": 5.4, "mean_absolute_difference_in_changes_between_members_as_percent_of_their_mean_size": 16.2}}}]}